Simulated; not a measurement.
{"formula": "V4Mo3Pt", "space_group": "P4/mmm", "property": "orbital make-up of the electronic states", "method": {"name": "r²SCAN, with Löwdin's projections of the states", "program": "our DFT code", "known_error": "In our tests on 61 crystals, our DFT code and VASP agreed within 0.05 eV on a centre and 1 point on a share nine times in ten, but another choice of orbitals often changes a share by 10 to 60% of itself, and typically moves a centre by 0.1 eV, or by 0.3 for an early metal's d and 0.7 for a metal's p."}, "notes": ["Our DFT code projects the states on free atoms' orbitals, made orthogonal by Löwdin's method, and our own script averages over energy, so counts and shares are approximate.", "A shell's centre is the mean energy of the middle 80% of its filled states, over all its element's atoms, and its marks are the means around their 10% and 90% points. Its count includes its share of the bonds, so a formally empty shell has one too.", "Energies are from the Fermi level, and states are counted down to −12 eV, or −17 for V 3d and Mo 4d. A shell may have gaps between its marks, so its centre is a mean and needn't be a level. Weight in a distant band can pull a mark far out, and the centre too.", "Densities of states are of both spins, and are converged to about 5%, except beside narrow peaks and in dips. Those at the Fermi level are averaged over about 0.1 eV, so beside a steep edge they take in its tail.", "The rest of the states lies in shells that aren't named, such as most elements' outer s, or in no orbital, as between the atoms. Most metals' empty p shells aren't projected on, so their neighbours' counts and shares take in part of that weight.", "These states are calculated without spin–orbit coupling, which would split Pt 5d."], "values": {"filled_shells": {"V 3d": {"electrons_per_atom": 3.8, "centre_eV": -2.09, "lower_mark_eV": -4.4, "upper_mark_eV": -0.6}, "Mo 4d": {"electrons_per_atom": 5.4, "centre_eV": -2.44, "lower_mark_eV": -4.5, "upper_mark_eV": -0.9}, "Pt 5d": {"electrons_per_atom": 8.7, "centre_eV": -4.79, "lower_mark_eV": -5.5, "upper_mark_eV": -2.5}}, "states_at_the_fermi_level_per_eV_per_atom": 0.65, "mean_states_per_eV_per_atom_in_ranges_from_the_fermi_level": {"−1.5 to 0 eV": 0.95, "−0.3 to 0 eV": 0.68, "0 to 0.3 eV": 0.7, "0 to 1.5 eV": 1.03}, "shares_at_the_fermi_level_percent": {"V 3d": 57, "Mo 4d": 22, "Pt 5d": 8, "the rest": 13}, "states_at_the_fermi_level_per_eV_per_atom_of_its_element": {"V 3d": 0.74, "Mo 4d": 0.38, "Pt 5d": 0.44}}, "structure": {"cell": {"a": 4.315, "c": 6.112}, "sites": [["V", "4i", 0, 0.5, 0.2423], ["Mo", "1a", 0, 0, 0], ["Mo", "1b", 0, 0, 0.5], ["Mo", "1c", 0.5, 0.5, 0], ["Pt", "1d", 0.5, 0.5, 0.5]], "relaxed_in": "r²SCAN", "starting_structure": "a calculated one from the Alexandria database"}, "ground_state": {"method": "r²SCAN", "program": "our DFT code", "energy_above_hull_meV_per_atom": 33, "magnetic_order": "none"}, "notes_on_the_results": {"notes": ["Within 1.5 eV of the Fermi level the density of states, per eV and atom and averaged over about 0.1 eV, is highest (1.51) at −1.20 eV. It stays above half of that from −2.43 to −0.78 eV, which reaches beyond those 1.5 eV. Within 1.5 eV of the Fermi level it is lowest (0.60) at −0.35 eV."]}, "run_times": {"this_property": ["Our DFT code, r²SCAN single point with density of states (8 atoms, 384 k-points, 2,475-point k-mesh for the density of states): 37 s on 4 vCPUs (AMD EPYC)."]}}